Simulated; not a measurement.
{"material": "amorphous Si₀.₈Al₀.₂O₁.₉ on monolayer WSe₂", "family": "amorphous insulators on monolayer channels", "design": {"channel": "WSe2", "host": "Si", "guest": "Al", "share": 0.2, "nitrogen": 0}, "what": "one periodic stack of amorphous Si₀.₈Al₀.₂O₁.₉ and monolayer WSe₂, with two interfaces", "formula": "Al10W12H8O99Se24Si40", "method": "A stack is periodic, with one perfect trigonal prismatic sheet of 12 formula units between the two faces of a film of the insulator. The film was melted and quenched alone by the learned potential PET-MAD, with every mass set to 25 u, and four hydrogens on each face, which extra anions balance (two H₂O in an oxide). Restraints kept it within 21 Å, the anions apart, and each hydrogen on an anion near its face. That potential, with D3's dispersion, laid the sheet on the film and set the stack's height. Then r²SCAN+rVV10 relaxed its atoms for up to about eight steps at Γ, and r²SCAN at one other k-point lined up the sheet and the film's middle by the potentials at their atoms. The insulator's edges are medians over 6 cells of the glass alone, which PET-MAD quenched and r²SCAN relaxed. They are from PBE0 with 1/ε∞ of exact exchange, in one snapshot of PET-MAD's zero-point and 300 K vibrations. The sheet is cut from the 2H crystal, as r²SCAN+rVV10 relaxes that. Its edges are the free sheet's in HSE06, each moved as spin–orbit coupling moves r²SCAN's. The code is our DFT code, but for the crystal, the spin–orbit shifts and the glass's ε∞, which are VASP's.", "check_against_measurements": {"summary": "This method failed its check, against 20 barriers for holes by photoemission on MoS₂ and WS₂ of one or more layers. A change of insulator was 1.31 eV off (root mean square), where 0.5 was allowed and predicting no change gives 1.28. The values were 1.0 eV off, and the worst, one each of TiO₂ and ZnO, 2.5 eV. Three changes of channel on silica were 0.95 eV off, against 0.57. Six conduction edges by internal photoemission were from 0.4 eV too low to 1.4 eV too high. These figures are from before hydrogen was tethered to the anions in the melt. The channel's gap, which the barrier for electrons subtracts, is unchecked, as are the density, the permittivity and the bonds.", "properties": {}}, "caveats": ["The barriers rest on the dipoles of the film's faces, which the potential and the assumed amount of hydrogen set, and the standard errors leave that out. The potential feels no long-range field, and nothing keeps a film unpolarised. So a stack's barriers are for the film's middle, between faces whose own can differ by 2 eV. An insulator that is grown on a sheet may meet it quite differently, and its screening of the sheet's gap isn't included.", "A stack has a gap if r²SCAN gives it over 0.3 eV at its one k-point. The others are averaged in, and the mean is unsound if they are the majority.", "By our own rule, a cell is partly crystallised if its cations' strongest Bragg peak is over half a perfect crystal's. Glassy ones have 0.15 to 0.4 of it, and some lie between.", "The hybrid's gaps of these glasses can miss those of real films by about 2 eV either way. Silica's is 9.9 eV against a measured 8.9 (Afanas'ev and Stesmans, 2000).", "The quick quench leaves defects in some films, such as molecules of water, or silicon with under four anions."], "against_photoemission": "This very pair wasn't compared. In the check's SiO₂ on multilayer WSe₂, the insulator's conduction edge over the channel's valence edge is 0.41 eV below one group's measured value. This design may miss by another amount.", "this_stack": {"electron_barrier_ev": 0.422, "hole_barrier_ev": 6.792, "r2scan_gap_at_one_k_point_ev": 2.198}, "mean_of_all_stacks": {"electron_barrier_ev": 1.92, "hole_barrier_ev": 5.294, "percent_with_a_gap": 100.0}, "partly_crystallised": false, "strongest_bragg_peak_of_the_cations": 0.26, "closest_pair_across_without_hydrogen": {"atoms": "Se–O", "angstrom": 2.96}, "hydrogens_on_no_anion": 0, "oxygens_with_two_or_more_hydrogens": 0, "silicons_with_under_four_anions": 0, "quench_ps": 13.8, "structure_from_learned_potential": {"lattice_angstrom": [[11.424, 0.0, 0.0], [-5.712, 9.894, 0.0], [0.0, 0.0, 26.944]], "sites_fractional": [["W", 0.1657, 0.67, 0.056], ["Se", 0.8325, 0.3359, 0.9949], ["Se", 0.8337, 0.3375, 0.1181], ["W", 0.3328, 0.0033, 0.0572], ["Se", 0.9992, 0.6705, 0.9944], ["Se", 0.9992, 0.6691, 0.1178], ["W", 0.1668, 0.1696, 0.0567], ["Se", 0.8331, 0.8361, 0.9964], ["Se", 0.8328, 0.8364, 0.1187], ["W", 0.3331, 0.5023, 0.0561], ["Se", 0.9995, 0.1685, 0.9949], ["Se", 0.0004, 0.1707, 0.1184], ["W", 0.4995, 0.8371, 0.0569], ["Se", 0.1663, 0.5027, 0.9942], ["Se", 0.1663, 0.5029, 0.1167], ["W", 0.4987, 0.3354, 0.0565], ["Se", 0.1664, 0.0022, 0.9955], ["Se", 0.1662, 0.0033, 0.119], ["W", 0.6657, 0.6691, 0.0572], ["Se", 0.3327, 0.3355, 0.9946], ["Se", 0.333, 0.3367, 0.1181], ["W", 0.8327, 0.0035, 0.0571], ["Se", 0.5005, 0.6706, 0.9952], ["Se", 0.498, 0.6688, 0.1185], ["W", 0.6655, 0.1698, 0.0569], ["Se", 0.3336, 0.8373, 0.9948], ["Se", 0.3311, 0.8353, 0.1183], ["W", 0.8326, 0.5033, 0.0563], ["Se", 0.4984, 0.1685, 0.9953], ["Se", 0.4993, 0.1703, 0.1189], ["W", 0.9999, 0.8362, 0.0571], ["Se", 0.6656, 0.5031, 0.9948], ["Se", 0.6652, 0.5015, 0.1179], ["W", 0.9994, 0.3358, 0.0561], ["Se", 0.6665, 0.0039, 0.9953], ["Se", 0.6657, 0.0037, 0.119], ["O", 0.0109, 0.0015, 0.6355], ["Si", 0.9272, 0.0739, 0.7795], ["O", 0.9793, 0.9515, 0.8961], ["O", 0.2926, 0.4249, 0.5713], ["Si", 0.5093, 0.9976, 0.6346], ["O", 0.2167, 0.9789, 0.6045], ["O", 0.3514, 0.0152, 0.2463], ["O", 0.7001, 0.8487, 0.8954], ["O", 0.2776, 0.677, 0.4118], ["Si", 0.0832, 0.8369, 0.325], ["Si", 0.5477, 0.26, 0.759], ["O", 0.5251, 0.536, 0.8472], ["Si", 0.4933, 0.8705, 0.5386], ["O", 0.8849, 0.4989, 0.2628], ["Si", 0.8792, 0.7689, 0.5131], ["Al", 0.4148, 0.917, 0.2728], ["Si", 0.659, 0.0611, 0.3409], ["O", 0.5521, 0.3969, 0.7758], ["Si", 0.0903, 0.0644, 0.8589], ["O", 0.2847, 0.4658, 0.221], ["O", 0.1282, 0.7769, 0.3714], ["O", 0.2885, 0.0301, 0.4846], ["Si", 0.7458, 0.9288, 0.3716], ["Si", 0.7582, 0.5249, 0.452], ["O", 0.9016, 0.371, 0.8278], ["O", 0.3821, 0.4203, 0.2989], ["O", 0.0211, 0.1363, 0.8277], ["O", 0.3974, 0.77, 0.2348], ["O", 0.1074, 0.1288, 0.4558], ["O", 0.4335, 0.8921, 0.5896], ["O", 0.5969, 0.1443, 0.6107], ["O", 0.2611, 0.2029, 0.2436], ["O", 0.7991, 0.6501, 0.2172], ["O", 0.2491, 0.5738, 0.5037], ["O", 0.0824, 0.727, 0.6846], ["Si", 0.9491, 0.0144, 0.4615], ["O", 0.9469, 0.8733, 0.4683], ["O", 0.1828, 0.997, 0.6975], ["O", 0.4134, 0.6869, 0.8711], ["Si", 0.2795, 0.7966, 0.3775], ["O", 0.6266, 0.2246, 0.804], ["O", 0.4147, 0.8864, 0.4931], ["O", 0.1224, 0.6169, 0.2067], ["O", 0.5975, 0.4729, 0.4746], ["Si", 0.3049, 0.5655, 0.5575], ["O", 0.7327, 0.7561, 0.5232], ["O", 0.6003, 0.9466, 0.6631], ["O", 0.1403, 0.5534, 0.2906], ["Al", 0.2422, 0.8528, 0.7031], ["O", 0.9231, 0.8167, 0.7095], ["O", 0.4224, 0.215, 0.3137], ["O", 0.3944, 0.0157, 0.6681], ["Si", 0.0823, 0.9819, 0.5862], ["O", 0.7339, 0.4933, 0.8487], ["O", 0.5748, 0.0385, 0.2919], ["O", 0.8173, 0.5509, 0.6959], ["Si", 0.2558, 0.3426, 0.259], ["Si", 0.6899, 0.2245, 0.4322], ["Si", 0.1261, 0.7188, 0.7977], ["O", 0.845, 0.153, 0.7703], ["Al", 0.57, 0.4073, 0.5411], ["Al", 0.2948, 0.2796, 0.5862], ["O", 0.7172, 0.6549, 0.7806], ["O", 0.3381, 0.5198, 0.7861], ["O", 0.7924, 0.0437, 0.3278], ["Si", 0.6362, 0.5193, 0.8144], ["O", 0.9373, 0.8148, 0.3415], ["O", 0.1656, 0.4104, 0.4261], ["Si", 0.555, 0.1168, 0.8549], ["O", 0.6322, 0.289, 0.7076], ["O", 0.5641, 0.7569, 0.8008], ["O", 0.6515, 0.9702, 0.5324], ["O", 0.5017, 0.419, 0.3835], ["O", 0.3397, 0.8147, 0.3234], ["Si", 0.9247, 0.3169, 0.7762], ["Al", 0.2491, 0.5933, 0.2371], ["O", 0.0066, 0.074, 0.7288], ["Si", 0.7866, 0.1105, 0.516], ["Al", 0.7551, 0.3553, 0.8504], ["O", 0.2249, 0.517, 0.6985], ["Si", 0.7311, 0.2761, 0.5888], ["O", 0.7797, 0.6186, 0.4057], ["O", 0.1763, 0.9949, 0.3114], ["O", 0.9799, 0.8411, 0.5597], ["O", 0.3347, 0.3148, 0.4582], ["Si", 0.761, 0.5306, 0.2582], ["Si", 0.277, 0.5592, 0.444], ["O", 0.7318, 0.5795, 0.3114], ["O", 0.6812, 0.8054, 0.7122], ["Al", 0.2656, 0.1635, 0.4975], ["Si", 0.0478, 0.6007, 0.26], ["Si", 0.3903, 0.3239, 0.3407], ["Si", 0.7878, 0.3965, 0.6918], ["Si", 0.7877, 0.6943, 0.3534], ["Si", 0.6062, 0.8063, 0.6628], ["O", 0.0816, 0.3578, 0.7697], ["O", 0.9804, 0.6756, 0.7737], ["O", 0.3279, 0.2266, 0.6429], ["O", 0.1288, 0.741, 0.8566], ["Si", 0.2056, 0.5043, 0.7583], ["Al", 0.2962, 0.0238, 0.8013], ["Si", 0.4675, 0.4502, 0.4381], ["O", 0.0647, 0.7477, 0.2756], ["O", 0.3983, 0.0726, 0.8543], ["O", 0.1403, 0.9955, 0.8183], ["O", 0.4784, 0.7087, 0.5481], ["O", 0.6865, 0.3595, 0.5535], ["O", 0.8627, 0.9983, 0.4134], ["O", 0.8195, 0.2215, 0.559], ["Si", 0.948, 0.6878, 0.7154], ["O", 0.8154, 0.3655, 0.636], ["Al", 0.1869, 0.2735, 0.4182], ["Si", 0.622, 0.6969, 0.5668], ["O", 0.2174, 0.1787, 0.8908], ["Si", 0.3996, 0.0018, 0.4605], ["O", 0.4045, 0.2726, 0.5422], ["O", 0.4642, 0.6659, 0.6577], ["O", 0.4291, 0.5684, 0.4425], ["O", 0.1539, 0.1275, 0.5549], ["O", 0.7764, 0.1726, 0.4636], ["O", 0.5757, 0.9903, 0.8502], ["O", 0.2526, 0.6137, 0.6046], ["O", 0.2437, 0.2407, 0.3655], ["Al", 0.5671, 0.8423, 0.8627], ["O", 0.6093, 0.9376, 0.3841], ["O", 0.6848, 0.799, 0.6133], ["O", 0.7038, 0.7735, 0.3603], ["O", 0.1064, 0.2853, 0.2824], ["O", 0.244, 0.8633, 0.7702], ["O", 0.5402, 0.1482, 0.4573], ["Si", 0.0238, 0.971, 0.6939], ["Si", 0.3005, 0.1034, 0.2762], ["O", 0.8209, 0.9183, 0.7927], ["Si", 0.4433, 0.609, 0.8282], ["O", 0.7592, 0.3884, 0.4408], ["O", 0.3348, 0.7789, 0.6855], ["O", 0.6563, 0.2301, 0.8936], ["O", 0.3639, 0.9403, 0.4061], ["O", 0.8876, 0.3814, 0.7296], ["O", 0.3977, 0.1371, 0.7553], ["O", 0.6263, 0.3992, 0.2384], ["O", 0.1766, 0.6162, 0.7824], ["O", 0.8976, 0.0632, 0.5094], ["Si", 0.701, 0.7837, 0.7696], ["Si", 0.2936, 0.0754, 0.6521], ["O", 0.6901, 0.1959, 0.3734], ["Si", 0.3114, 0.6423, 0.6617], ["O", 0.5743, 0.5415, 0.5738], ["O", 0.8529, 0.6197, 0.4974], ["H", 0.4738, 0.782, 0.2156], ["H", 0.5717, 0.3287, 0.2619], ["H", 0.0857, 0.3557, 0.2909], ["H", 0.8862, 0.7292, 0.2223], ["H", 0.6796, 0.7641, 0.9104], ["H", 0.078, 0.7829, 0.8679], ["H", 0.2982, 0.172, 0.8888], ["H", 0.8839, 0.9227, 0.8912]]}, "structure_after_r2scan": {"lattice_angstrom": [[11.424, 0.0, 0.0], [-5.712, 9.894, 0.0], [0.0, 0.0, 26.944]], "sites_fractional": [["W", 0.1533, 0.6608, 0.0546], ["Se", 0.8204, 0.329, 0.9931], ["Se", 0.821, 0.3287, 0.1169], ["W", 0.3203, 0.995, 0.0556], ["Se", 0.9866, 0.6618, 0.9928], ["Se", 0.9872, 0.6613, 0.1167], ["W", 0.1534, 0.1613, 0.0549], ["Se", 0.8205, 0.8272, 0.9946], ["Se", 0.8205, 0.829, 0.1172], ["W", 0.3202, 0.4944, 0.0546], ["Se", 0.9867, 0.1606, 0.9925], ["Se", 0.9871, 0.1619, 0.117], ["W", 0.4867, 0.8285, 0.055], ["Se", 0.1538, 0.4945, 0.9923], ["Se", 0.1535, 0.4936, 0.1157], ["W", 0.4864, 0.3276, 0.0552], ["Se", 0.1544, 0.9944, 0.9934], ["Se", 0.1538, 0.9954, 0.1175], ["W", 0.6531, 0.6606, 0.0558], ["Se", 0.3205, 0.3281, 0.993], ["Se", 0.3197, 0.3279, 0.117], ["W", 0.8201, 0.9956, 0.0551], ["Se", 0.4878, 0.6618, 0.9934], ["Se", 0.4858, 0.6611, 0.1173], ["W", 0.6529, 0.1623, 0.0551], ["Se", 0.3204, 0.8288, 0.9929], ["Se", 0.319, 0.8271, 0.1169], ["W", 0.8198, 0.4952, 0.055], ["Se", 0.4853, 0.1608, 0.9933], ["Se", 0.4868, 0.1618, 0.1177], ["W", 0.9878, 0.8283, 0.0553], ["Se", 0.6528, 0.4947, 0.9931], ["Se", 0.6525, 0.4933, 0.1172], ["W", 0.987, 0.3276, 0.0545], ["Se", 0.653, 0.9961, 0.9932], ["Se", 0.6531, 0.9955, 0.1171], ["O", 0.016, 0.0061, 0.6357], ["Si", 0.9237, 0.076, 0.7785], ["O", 0.977, 0.9368, 0.8892], ["O", 0.2971, 0.4282, 0.5716], ["Si", 0.5116, 0.997, 0.6363], ["O", 0.2217, 0.9832, 0.6053], ["O", 0.3548, 0.0173, 0.2474], ["O", 0.7017, 0.8518, 0.8909], ["O", 0.2881, 0.6842, 0.4125], ["Si", 0.0902, 0.8398, 0.3265], ["Si", 0.5501, 0.263, 0.7588], ["O", 0.5216, 0.5315, 0.847], ["Si", 0.4974, 0.8737, 0.5392], ["O", 0.892, 0.503, 0.2649], ["Si", 0.8842, 0.7734, 0.5136], ["Al", 0.42, 0.9198, 0.2725], ["Si", 0.6642, 0.0656, 0.342], ["O", 0.5577, 0.4017, 0.775], ["Si", 0.0862, 0.0616, 0.8558], ["O", 0.2893, 0.4679, 0.2233], ["O", 0.1367, 0.7819, 0.3736], ["O", 0.2937, 0.0354, 0.4849], ["Si", 0.7524, 0.9336, 0.3716], ["Si", 0.7629, 0.5294, 0.4528], ["O", 0.9001, 0.3695, 0.8292], ["O", 0.3916, 0.4238, 0.301], ["O", 0.0146, 0.136, 0.8273], ["O", 0.4033, 0.7746, 0.2355], ["O", 0.113, 0.1347, 0.4571], ["O", 0.4385, 0.8929, 0.5907], ["O", 0.6002, 0.1439, 0.6123], ["O", 0.2647, 0.2057, 0.2473], ["O", 0.7958, 0.6492, 0.2205], ["O", 0.2572, 0.5782, 0.5031], ["O", 0.0836, 0.7299, 0.6837], ["Si", 0.9549, 0.0192, 0.4619], ["O", 0.9534, 0.8786, 0.4692], ["O", 0.1845, 0.9995, 0.6979], ["O", 0.4089, 0.6839, 0.8705], ["Si", 0.2881, 0.8023, 0.3778], ["O", 0.6258, 0.2246, 0.8035], ["O", 0.4172, 0.8905, 0.4945], ["O", 0.1271, 0.6204, 0.2079], ["O", 0.6024, 0.4754, 0.476], ["Si", 0.3082, 0.5679, 0.5573], ["O", 0.7376, 0.7613, 0.5235], ["O", 0.6011, 0.9449, 0.6653], ["O", 0.1483, 0.557, 0.2917], ["Al", 0.2428, 0.8533, 0.7032], ["O", 0.9248, 0.8199, 0.7091], ["O", 0.4297, 0.2146, 0.3156], ["O", 0.3965, 0.0165, 0.6688], ["Si", 0.0874, 0.9859, 0.5867], ["O", 0.7323, 0.4889, 0.8502], ["O", 0.5774, 0.0436, 0.2942], ["O", 0.8185, 0.5549, 0.6949], ["Si", 0.263, 0.3475, 0.2615], ["Si", 0.6959, 0.2291, 0.4336], ["Si", 0.1278, 0.7226, 0.7976], ["O", 0.844, 0.1572, 0.7683], ["Al", 0.5748, 0.4097, 0.542], ["Al", 0.2998, 0.2832, 0.5871], ["O", 0.7222, 0.6575, 0.7837], ["O", 0.3376, 0.519, 0.7853], ["O", 0.7974, 0.0486, 0.3283], ["Si", 0.6373, 0.5192, 0.8162], ["O", 0.9446, 0.8173, 0.3439], ["O", 0.1748, 0.4164, 0.4254], ["Si", 0.5498, 0.112, 0.8534], ["O", 0.6349, 0.2918, 0.7073], ["O", 0.5611, 0.7528, 0.8005], ["O", 0.6554, 0.9726, 0.5326], ["O", 0.5102, 0.419, 0.3852], ["O", 0.3479, 0.819, 0.324], ["Si", 0.9243, 0.3199, 0.7771], ["Al", 0.2547, 0.597, 0.2369], ["O", 0.0053, 0.0776, 0.7279], ["Si", 0.7913, 0.1132, 0.517], ["Al", 0.7534, 0.351, 0.8533], ["O", 0.2241, 0.5184, 0.6981], ["Si", 0.7342, 0.2762, 0.5906], ["O", 0.7825, 0.6244, 0.4074], ["O", 0.1833, 0.9984, 0.3141], ["O", 0.9849, 0.8446, 0.5603], ["O", 0.3399, 0.3208, 0.4599], ["Si", 0.7648, 0.5295, 0.2596], ["Si", 0.2863, 0.5646, 0.4434], ["O", 0.7365, 0.5807, 0.3132], ["O", 0.6749, 0.7908, 0.7123], ["Al", 0.2703, 0.1685, 0.4978], ["Si", 0.0547, 0.604, 0.2613], ["Si", 0.3993, 0.3251, 0.3417], ["Si", 0.7903, 0.4006, 0.6926], ["Si", 0.7935, 0.698, 0.3537], ["Si", 0.6053, 0.8034, 0.6635], ["O", 0.0809, 0.3606, 0.7698], ["O", 0.9822, 0.6786, 0.7729], ["O", 0.3335, 0.2304, 0.6436], ["O", 0.1312, 0.744, 0.8563], ["Si", 0.2059, 0.5063, 0.7583], ["Al", 0.2955, 0.0292, 0.7992], ["Si", 0.4737, 0.4532, 0.4387], ["O", 0.0753, 0.751, 0.2783], ["O", 0.3945, 0.0732, 0.8522], ["O", 0.1387, 0.0033, 0.8118], ["O", 0.4828, 0.7116, 0.5485], ["O", 0.6888, 0.3592, 0.5553], ["O", 0.8694, 0.0039, 0.4137], ["O", 0.8224, 0.2213, 0.561], ["Si", 0.9496, 0.691, 0.7149], ["O", 0.8198, 0.3666, 0.6373], ["Al", 0.1927, 0.2774, 0.4182], ["Si", 0.6264, 0.7005, 0.5671], ["O", 0.2104, 0.1779, 0.8876], ["Si", 0.405, 0.0066, 0.4611], ["O", 0.4091, 0.2756, 0.5432], ["O", 0.4621, 0.6657, 0.6553], ["O", 0.4383, 0.5735, 0.4425], ["O", 0.1587, 0.1313, 0.5554], ["O", 0.7836, 0.1787, 0.4652], ["O", 0.5645, 0.9828, 0.8449], ["O", 0.2512, 0.614, 0.6035], ["O", 0.2542, 0.2419, 0.3677], ["Al", 0.5613, 0.8401, 0.8631], ["O", 0.6167, 0.9425, 0.3855], ["O", 0.687, 0.8017, 0.6138], ["O", 0.7109, 0.7788, 0.3606], ["O", 0.1173, 0.2941, 0.2882], ["O", 0.2454, 0.8663, 0.7696], ["O", 0.5468, 0.1523, 0.4592], ["Si", 0.026, 0.9745, 0.6943], ["Si", 0.3056, 0.1055, 0.2777], ["O", 0.8163, 0.9206, 0.7901], ["Si", 0.4413, 0.606, 0.8285], ["O", 0.7645, 0.3929, 0.4423], ["O", 0.3351, 0.7804, 0.6842], ["O", 0.6513, 0.2196, 0.8931], ["O", 0.3733, 0.9464, 0.4067], ["O", 0.8906, 0.3908, 0.7315], ["O", 0.3994, 0.1418, 0.7532], ["O", 0.6306, 0.3928, 0.2434], ["O", 0.1786, 0.6204, 0.7813], ["O", 0.902, 0.0656, 0.5102], ["Si", 0.6984, 0.7804, 0.7706], ["Si", 0.2977, 0.079, 0.6534], ["O", 0.697, 0.2004, 0.3751], ["Si", 0.3098, 0.6425, 0.6609], ["O", 0.5802, 0.5453, 0.5742], ["O", 0.8576, 0.6236, 0.4986], ["H", 0.4613, 0.7923, 0.207], ["H", 0.5848, 0.3202, 0.267], ["H", 0.0981, 0.3669, 0.2939], ["H", 0.8739, 0.682, 0.1993], ["H", 0.688, 0.7943, 0.9191], ["H", 0.071, 0.7703, 0.8712], ["H", 0.2855, 0.1641, 0.8946], ["H", 0.8818, 0.9127, 0.8877]]}, "definitions": "The barrier for holes is the channel's valence edge less the insulator's, and that for electrons is the insulator's conduction edge less the channel's. By our own rule, the glass's valence edge passes over one filled level for every 20 anions, which in oxides usually puts it 0.2 to 0.7 eV under the highest, and with nitrogen can put it further. Its conduction edge passes over up to as many empty levels that are spread over fewer than ten atoms.", "run_times": ["r²SCAN and HSE06 on the channel in our DFT code, 2 runs (3 to 12 atoms): 24 to 45 s each on 16 vCPUs (AMD EPYC, Intel Xeon).", "melt, quench and vibrations of the glass with PET-MAD, 6 runs (116 atoms): 2,184 to 2,346 s each on 4 vCPUs (AMD EPYC).", "r²SCAN relaxation of the glass in our DFT code, 6 runs (116 atoms): 107 to 225 s each on 16 vCPUs (AMD EPYC, Intel Xeon).", "levels of the glass in our DFT code, once with HSE06 and twice with dielectric-dependent PBE0, 6 runs (116 atoms): 189 to 423 s each on 16 vCPUs (AMD EPYC).", "melt and quench of the film with PET-MAD, 16 runs (157 atoms): 2,177 to 3,056 s each on 4 vCPUs (AMD EPYC).", "relaxation of the sheet on the film with PET-MAD and D3, 16 runs (193 atoms): 423 to 910 s each on 4 vCPUs (AMD EPYC).", "r²SCAN+rVV10 relaxation of the stack in our DFT code, 16 runs (193 atoms): 66 to 148 s each on 16 vCPUs (AMD EPYC, Intel Xeon)."]}